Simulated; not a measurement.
{"formula": "Ag2NiAlF7", "space_group": "Imma", "property": "band gap and magnetic moments under pressure", "method": {"name": "r²SCAN+U (U = 2.4 eV on Ni), from cells of slightly less and more volume with the shape and atoms relaxed, at 0 K", "program": "dft", "known_error": "In our tests of r²SCAN on nine mostly stiff crystals without moments, the gap's dE/d ln V was on average 1.0 eV from the measured one and its dE/dP 7 meV per GPa, though a soft crystal's error per GPa can be many times that, and those tests say nothing of a magnet's slopes."}, "notes": ["The remaining notes are on the crystal's structure and ground state.", "In our tests on five chlorides and bromides, the gap in r²SCAN with a U was up to 1.5 eV too narrow. We have tested no fluoride, whose gap may be several eV too narrow.", "r²SCAN+U can choose the wrong magnetic order, or give one to a crystal that really has none."], "values": {"gap_slope_with_pressure_meV_per_GPa": -19.1, "gap_slope_with_log_volume_eV": 1.72, "least_direct_gap_slope_with_log_volume_eV": 1.6, "log_moment_slope_with_log_volume": -0.01, "hydrostatic_bulk_modulus_GPa": 90.0}, "structure": {"cell": {"a": 7.191, "b": 10.039, "c": 7.599}, "sites": [["Ag", "4a", 0, 0, 0], ["Ag", "4c", 0.25, 0.25, 0.25], ["Ni", "4d", 0.25, 0.25, 0.75], ["Al", "4b", 0, 0, 0.5], ["F", "4e", 0, 0.25, 0.8633], ["F", "8h", 0, 0.0877, 0.2902], ["F", "16j", 0.1807, 0.111, 0.5733]], "relaxed_in": "r²SCAN+U (U = 2.4 eV on Ni)", "starting_structure": "a calculated one from the Materials Project"}, "ground_state": {"method": "r²SCAN+U", "program": "dft", "energy_above_hull_meV_per_atom": 1, "band_gap_eV": 2.36, "magnetic_order": "antiferromagnetic"}, "notes_on_the_results": {"notes": ["With 2% less and more volume (steps of 0.02 in ln V), and the shape and atoms relaxed, in the same magnetic order, the pressure changes by +1.89 and −1.71 GPa, which is a bulk modulus of 90.0 GPa. Each 1% of volume changes a by 0.30%, b by 0.26% and c by 0.43%.", "The r²SCAN+U gap changes by −32 meV when squeezed and by +37 meV when stretched, so dE/d ln V is 1.72 eV and dE/dP is −19.1 meV per GPa.", "The least direct gap changes by −30 meV when squeezed and by +34 meV when stretched, so its dE/d ln V is 1.60 eV and its dE/dP is −17.7 meV per GPa.", "The integral of the spin density's size, which is 0.18 μB per atom, changes by +0.03% when squeezed and by −0.03% when stretched, so d ln m/d ln V is −0.01."]}, "run_times": {"this_property": ["r²SCAN+U relaxation in a fixed cell, 6 runs (22 atoms, 144 k-points, spin-polarised): from 25 s (2 steps) to 53 s (4 steps) on 16 vCPUs (AMD EPYC), summing to 4.3 min.", "r²SCAN+U single point with band energies, 3 runs (22 atoms, 144 k-points, bands at 26 k-points, spin-polarised): 18 to 21 s each on 16 vCPUs (AMD EPYC), summing to 58 s.", "Together these used 84 vCPU-minutes."]}}